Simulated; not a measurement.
{"formula": "C14H16Cl2N2O6", "space_group": "P-1", "property": "electric field gradients and quadrupole couplings", "method": {"name": "r²SCAN+rVV10", "program": "dft", "known_error": "In our tests on 74 crystals, 83 quadrupole couplings of various elements lay typically 10% from the measured ones, and within 25% four times in five, though small ones can be far off."}, "notes": ["The gradients are for atoms at rest. Vzz is the tensor's principal value of largest size. A coupling is the size of eQVzz/h, for the isotope's tabulated quadrupole moment Q (Stone, IAEA, INDC(NDS)-0833, 2021). A site's number counts its element's sites in the structure's order.", "Our tests had no ²H, and no ¹⁴N in a molecule. Where water or a CH₃, NH₃ or NH₄ group turns, a measured coupling is an average, and can be far smaller."], "caution": "Some of these results are doubtful; see the notes after them.", "structure": {"cell": {"a": 4.944, "b": 7.064, "c": 11.762, "alpha": 108.36, "beta": 88.42, "gamma": 108.25}, "sites": [["C", "2i", 0.056, 0.3808, 0.2156], ["C", "2i", 0.0784, 0.9717, 0.3786], ["C", "2i", 0.0986, 0.3136, 0.0088], ["C", "2i", 0.2005, 0.8186, 0.9828], ["C", "2i", 0.2074, 0.1577, 0.5931], ["C", "2i", 0.2208, 0.7942, 0.8488], ["C", "2i", 0.2693, 0.1207, 0.469], ["H", "2i", -0.0295, 0.8192, 0.2053], ["H", "2i", 0.0168, 0.5265, 0.2672], ["H", "2i", 0.1676, 0.3357, 0.2763], ["H", "2i", 0.2366, 0.9409, 0.8327], ["H", "2i", 0.2365, 0.9802, 0.0412], ["H", "2i", 0.3487, 0.7605, 0.0185], ["H", "2i", 0.4076, 0.752, 0.8143], ["H", "2i", 0.4327, 0.5195, 0.13], ["O", "2i", 0.1315, 0.9335, 0.2659], ["O", "2i", 0.2074, 0.3275, 0.9131], ["O", "2i", 0.372, 0.2881, 0.6775], ["N", "2i", 0.231, 0.4147, 0.1177], ["Cl", "2i", 0.4033, 0.7321, 0.5606]], "relaxed_in": "r²SCAN+rVV10", "starting_structure": "a measured one from the Crystallography Open Database"}, "values": {"sites": {"C1": {"Vzz_1e21_V_per_m2": 3.26, "asymmetry": 0.25}, "C2": {"Vzz_1e21_V_per_m2": -3.05, "asymmetry": 0.55}, "C3": {"Vzz_1e21_V_per_m2": 3.82, "asymmetry": 0.44}, "C4": {"Vzz_1e21_V_per_m2": 0.71, "asymmetry": 0.38}, "C5": {"Vzz_1e21_V_per_m2": 3.76, "asymmetry": 0.19}, "C6": {"Vzz_1e21_V_per_m2": 1.23, "asymmetry": 0.79}, "C7": {"Vzz_1e21_V_per_m2": 3.57, "asymmetry": 0.19}, "H1": {"Vzz_1e21_V_per_m2": 1.92, "asymmetry": 0.11, "isotope": "2H", "quadrupole_coupling_size_MHz": 0.132, "highest_NQR_line_MHz": 0.103}, "H2": {"Vzz_1e21_V_per_m2": 2.76, "asymmetry": 0.06, "isotope": "2H", "quadrupole_coupling_size_MHz": 0.191, "highest_NQR_line_MHz": 0.146}, "H3": {"Vzz_1e21_V_per_m2": 2.71, "asymmetry": 0.07, "isotope": "2H", "quadrupole_coupling_size_MHz": 0.187, "highest_NQR_line_MHz": 0.144}, "H4": {"Vzz_1e21_V_per_m2": 2.77, "asymmetry": 0.03, "isotope": "2H", "quadrupole_coupling_size_MHz": 0.192, "highest_NQR_line_MHz": 0.145}, "H5": {"Vzz_1e21_V_per_m2": 2.77, "asymmetry": 0.02, "isotope": "2H", "quadrupole_coupling_size_MHz": 0.192, "highest_NQR_line_MHz": 0.145}, "H6": {"Vzz_1e21_V_per_m2": 2.71, "asymmetry": 0.03, "isotope": "2H", "quadrupole_coupling_size_MHz": 0.187, "highest_NQR_line_MHz": 0.142}, "H7": {"Vzz_1e21_V_per_m2": 2.82, "asymmetry": 0.03, "isotope": "2H", "quadrupole_coupling_size_MHz": 0.195, "highest_NQR_line_MHz": 0.148}, "H8": {"Vzz_1e21_V_per_m2": 3.11, "asymmetry": 0.12, "isotope": "2H", "quadrupole_coupling_size_MHz": 0.215, "highest_NQR_line_MHz": 0.168}, "O1": {"Vzz_1e21_V_per_m2": 13.4, "asymmetry": 0.06, "isotope": "17O", "quadrupole_coupling_size_MHz": 8.27, "highest_NQR_line_MHz": 2.48}, "O2": {"Vzz_1e21_V_per_m2": -11.7, "asymmetry": 0.85, "isotope": "17O", "quadrupole_coupling_size_MHz": 7.23, "highest_NQR_line_MHz": 1.96}, "O3": {"Vzz_1e21_V_per_m2": -17.8, "asymmetry": 0.22, "isotope": "17O", "quadrupole_coupling_size_MHz": 11.0, "highest_NQR_line_MHz": 3.28}, "N": {"Vzz_1e21_V_per_m2": -5.91, "asymmetry": 0.37, "isotope": "14N", "quadrupole_coupling_size_MHz": 2.92, "highest_NQR_line_MHz": 2.46}, "Cl": {"Vzz_1e21_V_per_m2": 36.8, "asymmetry": 0.14, "Vzz_axis": "towards a neighbouring C", "isotope": "35Cl", "quadrupole_coupling_size_MHz": 72.6, "highest_NQR_line_MHz": 36.4}}}, "ground_state": {"method": "r²SCAN+rVV10", "program": "dft", "energy_above_hull_meV_per_atom": 245, "magnetic_order": "none"}, "notes_on_the_results": {"notes": ["By Löwdin's projections, Cl's p orbital along the axis of Vzz holds 1.26 electrons, and the two across it 1.93 each on average. These counts move charge from anions to cations, so they compare only between sites with like neighbours, and to about 0.03 electron. In our tests such counts followed large changes of a gradient, but not always those of about 10%.", "Where the asymmetry is near 1, Vzz's sign and axis say little.", "The remaining notes are on the crystal's structure and ground state.", "Its volume ends 7% smaller than in the measured structure from which it began. The calculation leaves out thermal and zero-point expansion.", "In our tests on crystals of molecules, so narrow a gap in r²SCAN+rVV10 was typically 25 to 40% narrower than HSE06's, which may itself be too narrow."]}, "run_times": {"this_property": ["r²SCAN+rVV10 single point with electric field gradients (40 atoms, 120 k-points): 17 s on 16 vCPUs (AMD EPYC).", "r²SCAN+rVV10 single point (40 atoms, 120 k-points): 24 s on 16 vCPUs (AMD EPYC).", "Together these used 11 vCPU-minutes."]}}